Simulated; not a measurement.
{"material": "HfZn₂ on Ge(110)", "family": "metallic compounds on silicon and germanium", "design": {"semiconductor": "Ge", "face": "(110)", "contact": "HfZn2"}, "name": "HfZn₂ on Ge(110)", "semiconductor": "Ge", "semiconductor_face": "(110)", "contact": "HfZn2", "contact_structure": "relaxed from COD 7221109", "contact_space_group": "Fd-3m", "spin": "none, so any magnetic order is left out", "terminating_element": null, "segregated_element": null, "method": "Periodic cells of alternating semiconductor and contact, each with two interfaces and its own orientation of the contact, which takes the strain. The learned potential PET-MAD chose each cell's endings and arrangement. Our DFT code then relaxed all but the semiconductor's middle in r²SCAN (PAW, 480 eV). A barrier joins r²SCAN's Fermi level to the bulk's HSE06 band edges through the electrostatic potential in that middle, with spin–orbit coupling in the valence edge. It and the interface energy are means of the cell's two interfaces. The interface energy is against the bulk semiconductor and the strained contact, whose strain energy is the learned potential's, at the chemical potentials given, which are in the middle of any range that is left free, and against the pure element for any added atoms. That with no reservoir has each cell at the potentials that favour it least, of those that the two crystals allow. A relaxation has settled once its forces are under 0.12 eV/Å and the next step promises under 0.03 eV, or once they are under 0.35 eV/Å and two steps have gained under 0.03 eV.", "check_against_measurements": {"summary": "This method failed its comparison with measurements on such contacts. Against published barriers of 12 compound contacts on Si and Ge, half of them sputtered nitrides and most with one reading, it was 0.30 eV off (root mean square). The difference between two contacts was 0.36 eV off, which is worse than the 0.26 eV of predicting none, and had the right sign in only 7 of 18 pairs that differ by 0.2 eV or more. Three of the nitrides, including the worst miss, had an amorphous layer at the interface, which the calculation lacks, but it fails without them too. SiGe and interface energies are unchecked. So these values are this method's, and aren't known to be a real contact's.", "properties": {}}, "known_limit": "In the comparison with measurements, six of the seven contacts on Ge whose electron barriers were calculated under 0.35 eV measure 0.49 to 0.60 eV. So a low calculated electron barrier on Ge, or a high one for holes, is probably not a real contact's.", "notes": ["with one cell, the barrier is that of the arrangement found, and another search could give a different one", "every interface is clean and at 0 K; the search lets the outer 3 to 4 Å of each crystal mix, which for a reactive metal can take up most or all of the contact, as that may be only 11 Å thick", "the search is short and can miss the lowest arrangement, and the barriers have no image lowering or band bending", "the k-mesh is shifted to leave out the zone's centre, so states at a band's very edge aren't sampled; a negative barrier means that the Fermi level lies in the band, and its size is rough", "VASP supplied the band edges' small steps from the k-mesh to the true extrema, and the spin–orbit shift"], "caution": "Some of these results are doubtful; see the notes after them.", "electron_barrier_eV": 0.66, "hole_barrier_eV": -0.01, "hse06_band_gap_eV": 0.65, "interface_energy_J_per_m2": 0.65, "interface_energy_with_no_reservoir_J_per_m2": 0.88, "values_are": "means over the cells", "cells_without_a_result": 0, "barrier_standard_error_eV": 0.14, "barrier_standard_error_is": "from the 0.14 eV by which such a contact's cells usually scatter", "chemical_potentials_against_the_elements_eV": {"Ge": 0.0, "Hf": -0.38, "Zn": -0.19}, "cells": [{"contact_face": "(110)", "contact_strains_percent": [-4.5, -4.5], "area_angstrom2": 68.3, "formula": "Ge77Hf27Zn44", "electron_barrier_eV": 0.66, "hole_barrier_eV": -0.01, "interface_energy_J_per_m2": 0.65, "rough_electron_barriers_at_the_semiconductors_upper_and_lower_faces_from_the_field_in_its_middle_eV": [0.73, 0.6], "k_mesh": [4, 4, 1], "largest_force_eV_per_angstrom": 0.087, "relaxation_settled": true, "thickest_mixed_layer_angstrom": 1.4, "contact_atoms": 71, "contact_atoms_over_3.6_angstrom_from_the_semiconductors": 44, "structure_from_the_learned_potential": {"lattice_angstrom": [[4.013, 5.676, 0.0], [-8.027, 5.676, 0.0], [-0.932, -2.332, 41.461]], "species": ["Hf", "Hf", "Hf", "Hf", "Zn", "Zn", "Zn", "Zn", "Zn", "Zn", "Zn", "Zn", "Zn", "Zn", "Zn", "Zn", "Hf", "Hf", "Hf", "Hf", "Ge", "Ge", "Ge", "Ge", "Hf", "Hf", "Ge", "Ge", "Ge", "Ge", "Ge", "Ge", "Ge", "Ge", "Ge", "Ge", "Ge", "Ge", "Ge", "Ge", "Ge", "Ge", "Ge", "Ge", "Ge", "Ge", "Ge", "Ge", "Ge", "Ge", "Ge", "Ge", "Ge", "Ge", "Ge", "Ge", "Ge", "Ge", "Ge", "Ge", "Ge", "Ge", "Ge", "Ge", "Ge", "Ge", "Ge", "Ge", "Ge", "Ge", "Ge", "Ge", "Ge", "Ge", "Ge", "Ge", "Ge", "Ge", "Ge", "Ge", "Ge", "Ge", "Ge", "Ge", "Ge", "Ge", "Ge", "Ge", "Ge", "Ge", "Ge", "Ge", "Ge", "Ge", "Hf", "Ge", "Ge", "Ge", "Ge", "Ge", "Hf", "Hf", "Zn", "Hf", "Zn", "Hf", "Zn", "Zn", "Zn", "Zn", "Zn", "Zn", "Hf", "Zn", "Zn", "Zn", "Zn", "Hf", "Hf", "Hf", "Zn", "Zn", "Zn", "Zn", "Zn", "Zn", "Zn", "Zn", "Hf", "Hf", "Hf", "Hf", "Zn", "Zn", "Zn", "Zn", "Zn", "Zn", "Zn", "Zn", "Hf", "Hf", "Hf", "Hf", "Zn", "Zn", "Zn", "Zn"], "cartesian_positions_angstrom": [[2.526, 4.968, -17.113], [-4.526, 7.791, -17.118], [-0.492, 4.951, -17.088], [-1.506, 7.808, -17.083], [-0.992, 2.129, -17.09], [-7.022, 6.38, -17.089], [-5.021, 4.958, -17.091], [-3.007, 3.541, -17.085], [1.008, 7.124, -15.814], [-3.007, 5.634, -15.816], [1.008, 2.824, -15.771], [-3.008, 9.934, -15.773], [1.022, 4.988, -14.602], [-3.029, 7.768, -14.603], [-5.014, 9.219, -14.481], [-1.002, 6.377, -14.456], [-0.516, 0.736, -14.435], [-5.501, 6.345, -14.442], [-1.446, 3.63, -14.311], [-4.575, 3.447, -14.306], [1.178, 7.241, -13.147], [-3.184, 5.51, -13.152], [1.154, 2.494, -12.919], [-3.152, 10.256, -12.919], [-4.05, 7.812, -11.941], [2.054, 4.94, -11.94], [-0.921, 3.58, -11.66], [-1.081, 9.173, -11.653], [-1.822, 1.626, -10.224], [-4.19, 5.463, -10.238], [-6.077, 7.216, -10.166], [-3.947, 11.24, -10.167], [-1.956, 7.2, -10.166], [-0.044, 5.568, -10.172], [-2.002, 2.821, -8.046], [-4.016, 4.279, -8.049], [1.999, 2.83, -8.046], [-2.0, 8.486, -8.039], [-4.002, 9.943, -8.049], [-0.002, 4.286, -8.041], [-2.007, 7.095, -6.02], [-6.02, 7.095, -6.02], [2.007, 7.095, -6.02], [-4.013, 5.676, -6.02], [-8.027, 5.676, -6.02], [0.0, 5.676, -6.02], [-4.013, 4.257, -4.013], [-4.013, 9.932, -4.013], [0.0, 4.257, -4.013], [-2.007, 8.514, -4.013], [-6.02, 8.514, -4.013], [-2.007, 2.838, -4.013], [-2.007, 7.095, -2.007], [-6.02, 7.095, -2.007], [2.007, 7.095, -2.007], [-4.013, 5.676, -2.007], [-8.027, 5.676, -2.007], [0.0, 5.676, -2.007], [-4.013, 4.257, 0.0], [-4.013, 9.932, 0.0], [0.0, 4.257, 0.0], [-2.007, 8.514, 0.0], [-6.02, 8.514, 0.0], [-2.007, 2.838, 0.0], [-2.007, 7.095, 2.007], [-6.02, 7.095, 2.007], [2.007, 7.095, 2.007], [-4.013, 5.676, 2.007], [-8.027, 5.676, 2.007], [0.0, 5.676, 2.007], [-4.013, 4.257, 4.013], [-4.013, 9.932, 4.013], [0.0, 4.257, 4.013], [-2.007, 8.514, 4.013], [-6.02, 8.514, 4.013], [-2.007, 2.838, 4.013], [-2.007, 7.095, 6.02], [-6.02, 7.095, 6.02], [2.007, 7.095, 6.02], [-4.013, 5.676, 6.02], [-8.027, 5.676, 6.02], [0.0, 5.676, 6.02], [2.003, 2.918, 7.931], [-4.027, 4.176, 7.982], [-3.981, 9.939, 8.019], [-0.023, 4.313, 8.107], [-2.021, 8.428, 8.085], [-2.001, 2.803, 8.124], [-5.957, 7.164, 9.893], [-0.081, 0.205, 9.942], [-4.136, 5.421, 10.091], [0.038, 5.755, 10.17], [-2.12, 7.007, 10.197], [-2.042, 1.674, 10.382], [-2.508, 9.546, 11.22], [-5.246, 9.056, 11.424], [-3.965, 3.644, 12.34], [-0.091, 4.607, 12.404], [-7.708, 6.187, 12.527], [-3.919, 7.34, 12.616], [-1.558, 2.488, 13.171], [1.515, 2.64, 13.733], [2.044, 5.435, 13.78], [-2.41, 5.417, 13.822], [0.041, 6.835, 13.799], [-5.458, 5.442, 13.879], [-1.922, 8.296, 13.891], [-3.944, 9.707, 13.934], [-3.894, 3.295, 15.108], [0.064, 4.722, 15.144], [0.021, 0.524, 15.147], [-3.952, 7.604, 15.214], [1.589, 6.904, 16.379], [0.077, 2.633, 16.452], [-3.944, 5.447, 16.445], [-5.964, 6.875, 16.45], [-1.935, 4.058, 16.457], [2.562, 4.043, 16.433], [-1.426, 6.869, 16.437], [-2.429, 9.723, 16.517], [0.08, 4.764, 17.767], [-3.946, 7.583, 17.784], [0.065, 0.502, 17.768], [-3.935, 3.329, 17.762], [2.079, 5.471, 19.076], [-1.932, 8.303, 19.093], [0.075, 6.886, 19.078], [-3.945, 9.723, 19.091], [-5.441, 5.466, 19.098], [-1.428, 2.633, 19.058], [1.578, 2.626, 19.098], [-2.438, 5.466, 19.104], [-3.934, 3.334, 20.405], [-7.956, 6.179, 20.404], [0.074, 4.759, 20.404], [-3.939, 7.596, 20.413], [-1.931, 4.05, 21.728], [-5.948, 6.886, 21.722], [-3.941, 5.463, 21.728], [0.072, 2.632, 21.722], [-5.439, 9.727, 21.724], [-1.429, 6.888, 21.733], [1.579, 6.884, 21.724], [-2.438, 9.72, 21.726], [-3.935, 7.596, 23.046], [0.08, 4.762, 23.04], [-3.939, 3.333, 23.041], [0.07, 0.502, 23.044]]}, "structure_relaxed_in_r2scan": {"lattice_angstrom": [[4.013, 5.676, 0.0], [-8.027, 5.676, 0.0], [-0.929, -2.305, 41.593]], "species": ["Hf", "Hf", "Hf", "Hf", "Zn", "Zn", "Zn", "Zn", "Zn", "Zn", "Zn", "Zn", "Zn", "Zn", "Zn", "Zn", "Hf", "Hf", "Hf", "Hf", "Ge", "Ge", "Ge", "Ge", "Hf", "Hf", "Ge", "Ge", "Ge", "Ge", "Ge", "Ge", "Ge", "Ge", "Ge", "Ge", "Ge", "Ge", "Ge", "Ge", "Ge", "Ge", "Ge", "Ge", "Ge", "Ge", "Ge", "Ge", "Ge", "Ge", "Ge", "Ge", "Ge", "Ge", "Ge", "Ge", "Ge", "Ge", "Ge", "Ge", "Ge", "Ge", "Ge", "Ge", "Ge", "Ge", "Ge", "Ge", "Ge", "Ge", "Ge", "Ge", "Ge", "Ge", "Ge", "Ge", "Ge", "Ge", "Ge", "Ge", "Ge", "Ge", "Ge", "Ge", "Ge", "Ge", "Ge", "Ge", "Ge", "Ge", "Ge", "Ge", "Ge", "Ge", "Hf", "Ge", "Ge", "Ge", "Ge", "Ge", "Hf", "Hf", "Zn", "Hf", "Zn", "Hf", "Zn", "Zn", "Zn", "Zn", "Zn", "Zn", "Hf", "Zn", "Zn", "Zn", "Zn", "Hf", "Hf", "Hf", "Zn", "Zn", "Zn", "Zn", "Zn", "Zn", "Zn", "Zn", "Hf", "Hf", "Hf", "Hf", "Zn", "Zn", "Zn", "Zn", "Zn", "Zn", "Zn", "Zn", "Hf", "Hf", "Hf", "Hf", "Zn", "Zn", "Zn", "Zn"], "cartesian_positions_angstrom": [[2.535, 4.976, -17.113], [-4.534, 7.798, -17.111], [-0.486, 4.955, -17.072], [-1.506, 7.812, -17.057], [-0.991, 2.134, -17.106], [-7.016, 6.386, -17.082], [-5.017, 4.962, -17.096], [-3.003, 3.546, -17.074], [1.007, 7.108, -15.817], [-2.998, 5.658, -15.814], [1.025, 2.836, -15.788], [-3.022, 9.934, -15.789], [1.036, 4.99, -14.576], [-3.03, 7.781, -14.573], [-5.01, 9.222, -14.411], [-0.996, 6.384, -14.343], [-0.482, 0.752, -14.441], [-5.524, 6.342, -14.433], [-1.441, 3.641, -14.333], [-4.564, 3.452, -14.34], [1.216, 7.308, -13.106], [-3.213, 5.461, -13.107], [1.185, 2.518, -12.868], [-3.192, 10.262, -12.854], [-3.965, 7.767, -11.874], [1.968, 5.008, -11.875], [-0.867, 3.635, -11.658], [-1.138, 9.145, -11.664], [-1.788, 1.669, -10.28], [-4.227, 5.432, -10.279], [-6.091, 7.242, -10.156], [-3.935, 11.216, -10.152], [-1.947, 7.2, -10.107], [-0.053, 5.571, -10.105], [-2.02, 2.799, -8.061], [-3.999, 4.296, -8.062], [1.99, 2.843, -8.026], [-1.976, 8.504, -8.021], [-3.994, 9.93, -8.027], [-0.029, 4.266, -8.02], [-2.007, 7.095, -6.02], [-6.02, 7.095, -6.02], [2.007, 7.095, -6.02], [-4.013, 5.676, -6.02], [-8.027, 5.676, -6.02], [0.0, 5.676, -6.02], [-4.013, 4.257, -4.013], [-4.013, 9.932, -4.013], [0.0, 4.257, -4.013], [-2.007, 8.514, -4.013], [-6.02, 8.514, -4.013], [-2.007, 2.838, -4.013], [-2.007, 7.095, -2.007], [-6.02, 7.095, -2.007], [2.007, 7.095, -2.007], [-4.013, 5.676, -2.007], [-8.027, 5.676, -2.007], [0.0, 5.676, -2.007], [-4.013, 4.257, 0.0], [-4.013, 9.932, 0.0], [0.0, 4.257, 0.0], [-2.007, 8.514, 0.0], [-6.02, 8.514, 0.0], [-2.007, 2.838, 0.0], [-2.007, 7.095, 2.007], [-6.02, 7.095, 2.007], [2.007, 7.095, 2.007], [-4.013, 5.676, 2.007], [-8.027, 5.676, 2.007], [0.0, 5.676, 2.007], [-4.013, 4.257, 4.013], [-4.013, 9.932, 4.013], [0.0, 4.257, 4.013], [-2.007, 8.514, 4.013], [-6.02, 8.514, 4.013], [-2.007, 2.838, 4.013], [-2.007, 7.095, 6.02], [-6.02, 7.095, 6.02], [2.007, 7.095, 6.02], [-4.013, 5.676, 6.02], [-8.027, 5.676, 6.02], [0.0, 5.676, 6.02], [2.017, 2.898, 7.92], [-4.035, 4.158, 7.952], [-3.966, 9.92, 8.01], [-0.021, 4.287, 8.083], [-2.022, 8.407, 8.055], [-2.003, 2.804, 8.07], [-5.977, 7.098, 9.848], [-0.092, 0.15, 9.953], [-4.098, 5.433, 10.016], [0.011, 5.736, 10.13], [-2.119, 7.024, 10.171], [-2.049, 1.634, 10.261], [-2.614, 9.524, 11.272], [-5.347, 8.942, 11.397], [-4.024, 3.762, 12.267], [-0.099, 4.632, 12.413], [-7.735, 6.205, 12.553], [-3.938, 7.391, 12.69], [-1.662, 2.477, 12.911], [1.46, 2.679, 13.778], [2.04, 5.487, 13.815], [-2.417, 5.434, 13.847], [0.023, 6.872, 13.826], [-5.472, 5.499, 13.914], [-1.938, 8.346, 13.934], [-3.965, 9.742, 13.975], [-3.898, 3.345, 15.148], [0.065, 4.778, 15.209], [0.021, 0.548, 15.202], [-3.96, 7.646, 15.272], [1.623, 6.993, 16.406], [0.093, 2.676, 16.514], [-3.945, 5.486, 16.483], [-5.957, 6.902, 16.505], [-1.932, 4.106, 16.532], [2.539, 4.077, 16.481], [-1.423, 6.89, 16.481], [-2.427, 9.75, 16.579], [0.083, 4.813, 17.831], [-3.942, 7.61, 17.848], [0.064, 0.54, 17.825], [-3.94, 3.362, 17.812], [2.084, 5.507, 19.153], [-1.929, 8.334, 19.174], [0.08, 6.924, 19.166], [-3.943, 9.756, 19.16], [-5.447, 5.495, 19.174], [-1.422, 2.672, 19.108], [1.596, 2.652, 19.182], [-2.447, 5.506, 19.203], [-3.936, 3.364, 20.504], [-7.952, 6.212, 20.491], [0.082, 4.79, 20.493], [-3.932, 7.627, 20.508], [-1.925, 4.078, 21.822], [-5.942, 6.916, 21.819], [-3.935, 5.494, 21.834], [0.08, 2.663, 21.817], [-5.432, 9.757, 21.799], [-1.433, 6.912, 21.838], [1.59, 6.918, 21.837], [-2.431, 9.756, 21.831], [-3.936, 7.629, 23.16], [0.082, 4.79, 23.158], [-3.935, 3.364, 23.158], [0.077, 0.529, 23.153]]}}], "notes_on_the_results": {"notes": ["at hole barriers under 0.02 eV the Fermi level is inside r²SCAN's own valence band, whose holes may hold the barrier up", "the search could add or remove atoms at the chemical potentials given, as if from a reservoir, and the interface energy includes what that gained; had the two crystals been their only source, with pure elements left over, the same cells would give 0.88 J/m², or less if those elements reacted in turn"]}, "run_times": ["structure search with the learned potential PET-MAD (148 atoms): 579 s on 16 vCPUs (AMD EPYC).", "r²SCAN relaxation in our DFT code (148 atoms): 420 s on 16 vCPUs (Intel Xeon).", "r²SCAN single point in our DFT code (148 atoms): 1,183 s on 60 vCPUs (Intel Xeon)."]}